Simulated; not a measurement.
{"formula": "YIrPtSi2", "space_group": "P4/nmm", "property": "band gap", "method": {"name": "HSE06, without phonons or spin–orbit coupling", "program": "dft", "known_error": "In our tests HSE06 closed several narrow gaps, of up to 0.3 eV, and an optical one of 0.75 eV. A zero can also be false where the real crystal has a lower symmetry."}, "values": {"band_gap_eV": 0.0, "band_gap_with_spin_orbit_eV": null}, "structure": {"origin_choice": 2, "cell": {"a": 4.112, "c": 9.918}, "sites": [["Y", "2c", 0.25, 0.25, 0.2517], ["Ir", "2a", 0.75, 0.25, 0], ["Pt", "2c", 0.25, 0.25, 0.6294], ["Si", "2b", 0.75, 0.25, 0.5], ["Si", "2c", 0.25, 0.25, 0.8722]], "relaxed_in": "r²SCAN", "starting_structure": "a calculated one from the Open Quantum Materials Database"}, "ground_state": {"method": "r²SCAN", "program": "dft", "energy_above_hull_meV_per_atom": 0, "band_gap_eV": 0.0, "band_gap_with_spin_orbit_eV": 0.0, "magnetic_order": "none"}, "notes_on_the_results": {"notes": ["HSE06 with spin–orbit coupling wasn't run, since so plain a metal would have no gap with it either."]}, "run_times": {"this_property": ["HSE06 single point with band energies (10 atoms, 147 k-points, bands at 9 k-points): 2.7 min on 16 vCPUs (AMD EPYC)."]}}